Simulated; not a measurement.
{"formula": "C12H2AgBr2N4", "space_group": "P-1", "property": "Seebeck coefficient against doping and temperature", "of": {"carriers": "holes"}, "method": {"name": "Boltzmann equation at a constant relaxation time, on r²SCAN's bands with spin–orbit coupling and without rVV10", "program": "The DFT code and BoltzTraP2 26.3.1", "known_error": "In our tests on 18 doped crystals with gaps under 1 eV in r²SCAN, it missed 76 measured coefficients by 24 μV/K in the median, and nine in ten by under 100. Our checks add no k-points between the lines that a note describes, so a value can occasionally be off by several times what they show, above all where many bands cross near an edge, as in a supercell."}, "notes": ["Each mass is that of one parabolic band with as many holes and the same conductivity or Seebeck coefficient. Those are of the holes alone, and count the undoped crystal's own among them.", "The values without an axis are for grains of all orientations side by side. In so low a symmetry the axes are the conductivity's principal ones, which are found anew at each doping and temperature.", "While one sign of carrier conducts, the coefficient depends on how the relaxation time changes with energy, and not on its length. The second set of values has scattering in proportion to the density of states, which in doped crystals missed measurements by more, nearly always falling short, and sometimes had the wrong sign.", "The highest power factor is sought among the dopings of 10¹⁷ to 10²¹ per cm³ that give the coefficient the carriers' own sign, and leave the Fermi level within 0.5 eV of the gap.", "Doping only moves the Fermi level in the static crystal's bands, which is crude at 10²¹ per cm³. Phonon drag and polarons are left out, and whether the crystal can be so doped or so heated isn't calculated.", "The remaining notes are on the crystal's structure and ground state.", "r²SCAN+rVV10 puts Cu's and Ag's filled d levels too high, so such a compound's gap is typically 0.6 to 1.1 eV too narrow, and can close."], "caution": "Some of these results are doubtful; see the notes after them.", "structure": {"cell": {"a": 7.185, "b": 7.713, "c": 11.509, "alpha": 84.25, "beta": 74.06, "gamma": 65.34}, "sites": [["Ag", "2i", 0.2249, 0.0094, 0.0152], ["C", "2i", 0.139, 0.6895, 0.7882], ["C", "2i", 0.1743, 0.5142, 0.7413], ["C", "2i", 0.18, 0.3743, 0.8301], ["C", "2i", 0.2118, 0.4925, 0.614], ["C", "2i", 0.2217, 0.6475, 0.5388], ["C", "2i", 0.2438, 0.3275, 0.5529], ["C", "2i", 0.2575, 0.6408, 0.4159], ["C", "2i", 0.275, 0.3224, 0.4301], ["C", "2i", 0.2804, 0.4785, 0.3552], ["C", "2i", 0.2941, 0.6041, 0.1426], ["C", "2i", 0.3071, 0.4598, 0.2285], ["C", "2i", 0.3496, 0.2833, 0.1798], ["N", "2i", 0.1062, 0.8354, 0.8283], ["N", "2i", 0.1806, 0.2723, 0.9114], ["N", "2i", 0.2812, 0.7154, 0.066], ["N", "2i", 0.3897, 0.1367, 0.1375], ["H", "2i", 0.2039, 0.7757, 0.5799], ["H", "2i", 0.295, 0.1935, 0.3889], ["Br", "2i", 0.2393, 0.1072, 0.6388], ["Br", "2i", 0.2859, 0.8535, 0.3298]], "relaxed_in": "r²SCAN+rVV10", "starting_structure": "a measured one from the Crystallography Open Database"}, "values": {"net_doping_per_cm3": [1e+18, 1e+19, 1e+20, 1e+21], "seebeck_coefficient_microvolt_per_K": {"300 K": [521, 452, 258, 70], "600 K": [65, 128, 268, 89], "900 K": [64, 73, 139, 92]}, "seebeck_coefficient_with_scattering_by_density_of_states_microvolt_per_K": {"300 K": [443, 407, 219, 65], "600 K": [40, 101, 257, 105], "900 K": [73, 81, 146, 114]}, "seebeck_coefficient_by_axis_microvolt_per_K": {"best conducting": {"300 K": [528, 458, 264, 76], "600 K": [82, 145, 276, 95], "900 K": [83, 92, 155, 98]}, "second": {"300 K": [541, 442, 248, 56], "600 K": [96, 152, 259, 74], "900 K": [73, 80, 137, 78]}, "third": {"300 K": [432, 447, 255, 75], "600 K": [-70, -3, 246, 93], "900 K": [-34, -25, 61, 89]}}, "conductivity_over_relaxation_time_1e18_per_ohm_m_s": {"300 K": [0.016, 0.14, 1.3, 11], "600 K": [0.41, 0.43, 1.1, 8.2], "900 K": [1.4, 1.4, 1.6, 6.5]}, "conductivity_over_relaxation_time_by_axis_1e18_per_ohm_m_s": {"best conducting": {"300 K": [0.029, 0.24, 2.4, 20], "600 K": [0.73, 0.77, 2.0, 16], "900 K": [2.5, 2.5, 3.0, 13]}, "second": {"300 K": [0.015, 0.13, 1.2, 8.9], "600 K": [0.33, 0.35, 0.93, 6.4], "900 K": [1.1, 1.1, 1.3, 4.8]}, "third": {"300 K": [0.0053, 0.041, 0.4, 3.2], "600 K": [0.17, 0.17, 0.34, 2.5], "900 K": [0.57, 0.57, 0.59, 2.0]}}, "undoped_seebeck_coefficient_microvolt_per_K": {"300 K": 10, "600 K": 57, "900 K": 63}, "undoped_seebeck_coefficient_with_scattering_by_density_of_states_microvolt_per_K": {"300 K": -98, "600 K": 33, "900 K": 72}, "undoped_seebeck_coefficient_by_axis_microvolt_per_K": {"best conducting": {"300 K": 6, "600 K": 74, "900 K": 82}, "second": {"300 K": 130, "600 K": 89, "900 K": 72}, "third": {"300 K": -202, "600 K": -78, "900 K": -35}}, "undoped_conductivity_over_relaxation_time_1e18_per_ohm_m_s": {"300 K": 0.0091, "600 K": 0.41, "900 K": 1.4}, "undoped_conductivity_over_relaxation_time_by_axis_1e18_per_ohm_m_s": {"best conducting": {"300 K": 0.016, "600 K": 0.73, "900 K": 2.5}, "second": {"300 K": 0.0074, "600 K": 0.33, "900 K": 1.1}, "third": {"300 K": 0.0038, "600 K": 0.17, "900 K": 0.57}}, "undoped_carriers_of_each_sign_per_cm3": {"300 K": 3.3e+17, "600 K": 2.2e+19, "900 K": 1e+20}, "fermi_level_below_the_valence_band_top_eV": {"300 K": [-0.13, -0.07, -0.01, 0.09], "600 K": [-0.16, -0.15, -0.08, 0.07], "900 K": [-0.16, -0.16, -0.12, 0.05]}, "conductivity_mass_in_electron_masses": {"300 K": [2.1, 2.1, 2.1, 2.6], "600 K": [2.7, 2.7, 2.8, 3.4], "900 K": [3.5, 3.5, 3.6, 4.4]}, "seebeck_mass_in_electron_masses": {"300 K": [3.4, 3.4, 3.4, 2.4], "600 K": [2.4, 2.4, 2.4, 1.6], "900 K": [1.7, 1.7, 1.7, 1.1]}, "highest_power_factor_over_relaxation_time_1e10_W_per_m_K2_s": {"300 K": 11, "600 K": 12, "900 K": 8.4}, "doping_at_that_power_factor_per_cm3": {"300 K": 3e+20, "600 K": 3e+20, "900 K": 5e+20}, "seebeck_coefficient_at_that_power_factor_microvolt_per_K": {"300 K": 173, "600 K": 189, "900 K": 147}, "gap_of_these_bands_eV": 0.32}, "ground_state": {"method": "r²SCAN+rVV10", "program": "dft", "energy_above_hull_meV_per_atom": 478, "magnetic_order": "none"}, "notes_on_the_results": {"notes": ["The undoped crystal's own electrons and holes change the coefficient by 10 μV/K or more up to 10¹⁸ per cm³ at 300 K, up to 10²⁰ at 600 K and up to 10²⁰ at 900 K, and the second set's often at heavier doping and lower temperature too. Those values hang on the gap, and on giving electrons and holes the same relaxation time. r²SCAN usually makes a gap too narrow. HSE06 gives these bands a gap of 0.55 eV.", "The bands have a gap of 0.32 eV, against a gap of 0.32 eV without spin–orbit coupling.", "Within 0.3 eV of their top, the valence bands have maxima at a point near k = (0.45, 0.15, 0.25) (2 valleys). Here k is in the reciprocal axes of the conventional cell. Valleys with a barrier of under 15 meV between them count as one. Where two bands cross, the interpolation can make the crossing look like a valley.", "The sums count the calculated bands' states within 1.2 eV of the band edges, with BoltzTraP2's limit on the Fermi function's argument (fd._FD_XMAX) set to 60. For the second set, our script finds the mean squared velocity at each energy in bins of 0.005 meV, on up to eight randomly shifted k-meshes.", "BoltzTraP2 interpolated the bands from 1,204 k-points that symmetry leaves distinct, and misses further points near the edges by about 1 meV. The crystal's lattice planes lie up to 11.1 Å apart, so each k-point near a band edge was put on a line of 16 across the zone, at right angles to those planes. As a check, the sums were repeated with lines of half as many, and with a Fourier series that is smoother from one line to the next, each time with other random shifts. That changes the given tables of Seebeck coefficients and conductivities by 1% or less, with a coefficient's size taken as at least 86 μV/K and at most 500.", "The undoped values hang on the gap, and the coefficient above all on the assumption that electrons and holes have the same relaxation time. At 300 K the two sets disagree even in its sign, so the bands alone don't settle it."]}, "run_times": {"this_property": ["r²SCAN single point, 2 runs (42 atoms): 16 s (24 k-points) and 22 s (80 k-points) on 16 vCPUs (AMD EPYC).", "r²SCAN single point with band energies, 3 runs (42 atoms, 48 k-points): from 14 s (bands at 15 k-points) to 34 s (bands at 146 k-points) on 16 vCPUs (AMD EPYC), summing to 66 s.", "r²SCAN+SOC single point with band energies, 3 runs (42 atoms, 32 k-points): from 53 s (bands at 100 k-points) to 3.5 min (bands at 101 k-points) on 16 vCPUs, summing to 6.0 min.", "r²SCAN+SOC single point with band energies, 6 runs (42 atoms, 32 k-points): from 2.5 min (bands at 168 k-points) to 4.5 min (bands at 167 k-points) on 16 vCPUs (Intel Xeon), summing to 21 min.", "BoltzTraP2, band interpolation and Boltzmann transport, 3 runs (42 atoms, 6 bands): from 4 s (604 irreducible k-points) to 17 s (1,204 irreducible k-points) on 4 vCPUs (AMD EPYC), summing to 35 s.", "BoltzTraP2, band interpolation and search for valleys (42 atoms, 6 bands, 203 irreducible k-points): 2 s on 4 vCPUs (Intel Xeon).", "Together these used 7.7 vCPU-hours."]}}